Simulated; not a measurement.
{"formula": "CuIrO4", "space_group": "Cmmm", "property": "magnetic ground state among collinear orders", "method": {"name": "r²SCAN", "program": "The DFT code, and the DFT code for spin–orbit coupling, in r²SCAN's locally collinear form", "known_error": "On oxides and halides that come out as metals without a U in our tests, it told rightly whether a magnet has a net moment or is an antiferromagnet in 25 of 44, and gave moments to 32 of 38 that have no magnetic order. Its competing phases and elements may have used one too. Put on one zero, their energies agreed within 0.13 meV per atom in nine of ten, but about one magnetic run in fifty ended in another state."}, "notes": ["The moments are spins alone, and a site's is that within a sphere whose radius is about 0.4 of its atom's shortest bond. That holds only a third to three quarters of a 4d or 5d ion's spin.", "A label such as O1 counts that element's sites, in the structure's order.", "The values with spin–orbit coupling rest on a further run, with no atom moved and the spins started along c. All the others leave it out.", "r²SCAN binds monovalent Cu in oxides too weakly against divalent Cu and the metal, by about 0.1 eV for each Cu atom in our test against measurement. So it makes Cu₂O unstable against CuO and Cu, though the real one is stable.", "Without a U, r²SCAN can turn an insulating oxide or halide with moments into a metal.", "The magnetic orders were compared without spin–orbit coupling, which is strong on Ir, and can change which is lowest.", "r²SCAN can give a metal moments that are too large, or that the real one lacks, and can choose the wrong order."], "caution": "Some of these results are doubtful; see the notes after them.", "structure": {"cell": {"a": 6.246, "b": 6.329, "c": 3.103}, "sites": [["Cu", "2a", 0, 0, 0], ["Ir", "2c", 0.5, 0, 0.5], ["O", "4h", 0.203, 0, 0.5], ["O", "4i", 0, 0.3064, 0]], "relaxed_in": "r²SCAN", "starting_structure": "a calculated one, made by putting other elements into a structure from the Materials Project or the Crystallography Open Database and relaxing it with the learned potential PET-OMat"}, "values": {"magnetic_order": "antiferromagnetic", "net_moment_μB_per_formula_unit": 0.0, "site_moments_μB": {"Cu": [0.66, -0.66], "Ir": [0.42, -0.42], "O1": [0.04, -0.04], "O2": [0.13, -0.13]}, "with_spin_orbit": {"sizes_of_spin_moments_μB": {"Cu": 0.7, "Ir": 0.38}}, "without_it_on_the_same_k_points": {"sizes_of_spin_moments_μB": {"Cu": 0.68, "Ir": 0.45}}, "list_of_orders": [{"order": "the ground state's order (spins opposed in none of the Cu–Cu pairs at 3.10 Å, all of the Cu–Ir pairs at 3.49 Å, none at 3.53 Å and all of the Cu–Cu pairs at 4.45 Å)", "energy_meV_per_magnetic_atom": -16.4}, {"order": "spins opposed in none of the Cu–Cu pairs at 3.10 Å and all at 4.45 Å (no moment on Ir)", "energy_meV_per_magnetic_atom": -15.9}, {"order": "parallel spins (0.1 μB on Ir)", "energy_meV_per_magnetic_atom": 0}, {"order": "spins opposed in all of the Cu–Cu pairs at 3.10 Å, half of the Cu–Ir pairs at 3.49 Å, half at 3.53 Å and half of the Cu–Cu pairs at 4.45 Å (0.3 μB on Ir)", "energy_meV_per_magnetic_atom": 3.0}, {"order": "Cu opposed to Ir (spins opposed in none of the Cu–Cu pairs at 3.10 Å, all of the Cu–Ir pairs at 3.49 Å, all at 3.53 Å and none of the Cu–Cu pairs at 4.45 Å)", "energy_meV_per_magnetic_atom": 8.2}]}, "ground_state": {"method": "r²SCAN", "program": "The DFT code, and the DFT code for spin–orbit coupling, in r²SCAN's locally collinear form", "energy_above_hull_meV_per_atom": 21}, "notes_on_the_results": {"notes": ["By their coarse meshes of k-points, the list's energies can be several meV off.", "Another structure of this formula, one from Alexandria in space group I4_1md, lies 9 meV per atom below the crystal.", "Spins are parallel out to 3.10 Å, and opposed in all of the Cu–Ir pairs at 3.49 Å and in none at 3.52 Å. The spins form alternating (100) layers, 3.1 Å apart.", "This is the lowest state found from 11 collinear starts. The list's distances and energies, per Cu or Ir atom, are from rougher runs with fewer k-points, on the structure relaxed from parallel spins. With the two compared states relaxed and with the full k-points, this state lies 14.5 meV per Cu or Ir atom below parallel spins. The list leaves out further states, from +2.3 up.", "With spin–orbit coupling, Ir's spin density can point many ways within each atom, and r²SCAN has no unique form for that. The run with it takes the locally collinear form, which follows the spin's direction at each point. The gap and Ir's spin can depend strongly on that choice, and on the code. The projected form, which is the DFT code's default and takes only the spin along one axis, tends to give narrower gaps, and the multicollinear form wider ones. None is known to be the most accurate.", "The integral of the spin density's size, whatever its direction, is 1.90 μB per formula unit with the coupling and 2.00 without it."]}}